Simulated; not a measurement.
{"formula": "In3SnI5", "space_group": "P2_1/c", "property": "electric field gradients and quadrupole couplings", "method": {"name": "r²SCAN+rVV10", "program": "dft", "known_error": "In our tests on 74 crystals, 83 quadrupole couplings of various elements lay typically 10% from the measured ones, and within 25% four times in five, though small ones can be far off."}, "notes": ["The gradients are for atoms at rest. Vzz is the tensor's principal value of largest size. A coupling is the size of eQVzz/h, for the isotope's tabulated quadrupole moment Q (Stone, IAEA, INDC(NDS)-0833, 2021). A site's number counts its element's sites in the structure's order.", "Spin–orbit coupling is left out, which can move the gradients at and beside In, Sn and I. In our tests it moved some heavy elements' by next to nothing, and Bi's in Bi₂Se₃ by over half.", "The remaining notes are on the crystal's structure and ground state.", "The gap of a halide in r²SCAN+rVV10 is typically 25 to 35% too narrow, by our tests."], "caution": "Some of these results are doubtful; see the notes after them.", "values": {"sites": {"In1": {"Vzz_1e21_V_per_m2": -2.65, "asymmetry": 0.42, "isotope": "115In", "quadrupole_coupling_size_MHz": 49.5, "highest_NQR_line_MHz": 8.13}, "In2": {"Vzz_1e21_V_per_m2": -1.23, "asymmetry": 0.66, "isotope": "115In", "quadrupole_coupling_size_MHz": 22.9, "highest_NQR_line_MHz": 3.68}, "In3": {"Vzz_1e21_V_per_m2": 2.39, "asymmetry": 0.27, "isotope": "115In", "quadrupole_coupling_size_MHz": 44.7, "highest_NQR_line_MHz": 7.4}, "Sn": {"Vzz_1e21_V_per_m2": -1.84, "asymmetry": 0.97}, "I1": {"Vzz_1e21_V_per_m2": 18.1, "asymmetry": 0.2, "Vzz_axis": "towards a neighbouring Sn", "isotope": "127I", "quadrupole_coupling_size_MHz": 301, "highest_NQR_line_MHz": 89.6}, "I2": {"Vzz_1e21_V_per_m2": 15.4, "asymmetry": 0.83, "Vzz_axis": "at 17° to its shortest bond (to Sn)", "isotope": "127I", "quadrupole_coupling_size_MHz": 256, "highest_NQR_line_MHz": 69.5}, "I3": {"Vzz_1e21_V_per_m2": 18.1, "asymmetry": 0.13, "Vzz_axis": "towards a neighbouring Sn", "isotope": "127I", "quadrupole_coupling_size_MHz": 301, "highest_NQR_line_MHz": 89.9}, "I4": {"Vzz_1e21_V_per_m2": -13.5, "asymmetry": 0.26, "Vzz_axis": "at 79° to its shortest bond (to Sn)", "isotope": "127I", "quadrupole_coupling_size_MHz": 225, "highest_NQR_line_MHz": 66.6}, "I5": {"Vzz_1e21_V_per_m2": 15.7, "asymmetry": 0.71, "Vzz_axis": "at 12° to its shortest bond (to Sn)", "isotope": "127I", "quadrupole_coupling_size_MHz": 262, "highest_NQR_line_MHz": 72.6}}}, "structure": {"cell": {"a": 8.753, "b": 8.908, "c": 17.487, "beta": 99.38}, "sites": [["In", "4e", 0.1134, 0.1051, 0.2521], ["In", "4e", 0.215, 0.0467, 0.5267], ["In", "4e", 0.3791, 0.6733, 0.7503], ["Sn", "4e", 0.2961, 0.0328, 0.9161], ["I", "4e", 0.0153, 0.705, 0.6058], ["I", "4e", 0.1269, 0.7205, 0.8869], ["I", "4e", 0.251, 0.0358, 0.7403], ["I", "4e", 0.381, 0.1298, 0.1067], ["I", "4e", 0.4605, 0.15, 0.4002]], "relaxed_in": "r²SCAN+rVV10", "starting_structure": "a calculated one from the Materials Project"}, "ground_state": {"method": "r²SCAN+rVV10", "program": "dft", "energy_above_hull_meV_per_atom": 8, "magnetic_order": "none"}, "notes_on_the_results": {"notes": ["By Löwdin's projections, I1's p orbital along the axis of Vzz holds 1.65 electrons, and the two across it 1.79 each on average; I3's p orbital along the axis of Vzz holds 1.64 electrons, and the two across it 1.76 each on average; I5's p orbital along the axis of Vzz holds 1.66 electrons, and the two across it 1.78 each on average. These counts move charge from anions to cations, so they compare only between sites with like neighbours, and to about 0.03 electron. In our tests an imbalance of under 0.2 electron followed the gradient poorly.", "Where the asymmetry is near 1, Vzz's sign and axis say little."]}, "run_times": {"this_property": ["r²SCAN+rVV10 single point with electric field gradients (36 atoms, 36 k-points): 28 s on 16 vCPUs (AMD EPYC).", "r²SCAN+rVV10 single point (36 atoms, 36 k-points): 1.7 min on 16 vCPUs (Intel Xeon).", "Together these used 35 vCPU-minutes."]}}